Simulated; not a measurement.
{"formula": "Li5NiF8", "space_group": "Cmmm", "property": "refractive index and optical absorption", "method": {"name": "r²SCAN+U by independent particles, moved to HSE06's gap, without excitons, local fields, phonons or spin–orbit coupling", "program": "dft", "known_error": "We have no test on magnets, and in our tests on 54 other crystals with direct gaps over 1.2 eV, it missed the refractive index measured below the gap by 3% on average."}, "notes": ["The onsets share the error of HSE06's gap. In our tests on 44 magnetic insulators of 3d metals, HSE06 missed the measured gap, mostly an edge of absorption, by 0.7 eV on average, and was usually too wide.", "Coordinates of k are in the reciprocal axes of the conventional cell.", "The remaining notes are on the crystal's structure and ground state.", "In our tests on five chlorides and bromides, the gap in r²SCAN with a U was up to 1.5 eV too narrow. We have tested no fluoride, whose gap may be several eV too narrow.", "r²SCAN+U can choose the wrong magnetic order, or give one to a crystal that really has none."], "caution": "Some of these results are doubtful; see the notes after them.", "structure": {"cell": {"a": 5.575, "b": 8.479, "c": 5.667}, "sites": [["Li", "2a", 0, 0, 0], ["Li", "8m", 0.25, 0.25, 0.2384], ["Ni", "2d", 0, 0, 0.5], ["F", "4i", 0, 0.2302, 0], ["F", "4j", 0, 0.2337, 0.5], ["F", "8o", 0.2252, 0, 0.2694]], "relaxed_in": "r²SCAN+U (U = 2.4 eV on Ni)", "starting_structure": "a calculated one, made by putting other elements into a structure from the Materials Project or the Crystallography Open Database and relaxing it with the learned potential PET-OMat"}, "values": {"refractive_index_at_long_wavelengths": 1.48, "electronic_permittivity": 2.19, "refractive_index_at_589_nm": 1.5, "refractive_index_at_589_nm_by_polarisation": {"along a": 1.52, "along b": 1.43, "along c": 1.55}, "birefringence_at_long_wavelengths": 0.105, "birefringence_at_589_nm": 0.12, "abbe_number": 37, "onset_of_direct_absorption_at_1_per_μm_eV": 4.48, "onset_above_band_gap_eV": 1.18, "onset_of_direct_absorption_at_10_per_μm_eV": 5.25, "direct_absorption_at_589_nm_per_μm": 0, "efficiency_of_an_ideal_solar_cell_0.5_μm_thick_by_direct_absorption_percent": 0.0}, "ground_state": {"method": "r²SCAN+U", "program": "dft", "energy_above_hull_meV_per_atom": 26, "magnetic_order": "ferromagnetic", "kind_of_order_is_decided_in_this_method": false}, "notes_on_the_results": {"notes": ["Every transition is moved up by 1.90 eV, which makes the least direct gap 3.31 eV, as in HSE06. That is also its band gap, to within 0.02 eV.", "The transition across r²SCAN+U's least direct gap, at the zone-boundary point k = (0.5, 0.5, 0.5), is forbidden or nearly so: its Kane energy 2|p|²/m is under 0.01 eV. No transition at that point up to 3.0 eV higher has a mean Kane energy of 1 eV.", "Direct absorption that is under 1 per μm, but can still matter in a thick piece, begins at the least direct gap of 3.31 eV.", "The polarisations' onsets lie close together: their spread, from where one reaches 1 per μm to where all do, is 0.08 eV.", "Up to 10 eV, the mean ε₂, smoothed by 0.1 eV, has 5 peaks, of which the lowest in energy and the most prominent are 0.39 at 4.8 eV, 1.3 at 6.0 eV, 1.9 at 7.3 eV and 1.0 at 8.5 eV.", "The shift exceeds the gap that it corrects, so the strength of the absorption near the edge is uncertain. Where that absorption is strong, the index is uncertain too, even at long wavelengths. In a magnet one shift for all transitions is crude, and those within an ion's own shell, which colour many such crystals, are missing.", "The remaining notes are on the crystal's structure and ground state.", "The magnetic order is undecided, since the lowest states are too close to rank with confidence.", "The gap depends on the order: in r²SCAN+U and on the same k-points, another state, with opposed spins and no net moment, has a gap that is 0.18 eV wider."]}, "run_times": {"this_property": ["HSE06 single point with band energies (14 atoms, 48 k-points, bands at 4 k-points, spin-polarised): 16 s on 16 vCPUs (Intel Xeon).", "r²SCAN+U single point with independent-particle optics (14 atoms, 300 k-points, 150-point k-mesh for the optics, 84 bands, k·p interpolation between the k-points, spin-polarised): 13 s on 16 vCPUs (AMD EPYC).", "r²SCAN+U single point with independent-particle optics (14 atoms, 300 k-points, 1 k-point for the optics, 23 empty bands, spin-polarised): 34 s on 16 vCPUs (Intel Xeon).", "Together these used 17 vCPU-minutes."]}}